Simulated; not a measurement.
{"formula": "RhPdAgSn", "space_group": "F-43m", "property": "optical response and colour of a metal", "method": {"name": "r²SCAN", "program": "dft", "known_error": "In our tests on 21 metals, its reflectance near 633 nm missed the measured one by 4 percentage points in the median, but by 19 to 28 in copper, TiN and AuAl₂, and in an earlier test by 38 in VN."}, "notes": ["The spectrum is that of independent particles, without local fields or spin–orbit coupling. The free electrons' damping isn't calculated, but taken as 0.1 eV. The transitions between bands are smeared by 0.1 eV, and their lifetimes, which would smooth peaks and dips, are left out.", "A reflectance is a flat surface's at normal incidence, and the colour is that of its mirror reflection in daylight. They and ε are means over polarisations. The film is free-standing and has that mean ε, and the sunlight is AM1.5G. The sphere is far smaller than the wavelength, and a value for a range is a mean over photon energy.", "r²SCAN puts the filled d bands of Ag too high, so any transitions from them begin too low, in a true metal by some tenths of an eV.", "The lowest plasmon is taken as the first energy at which ε₁ rises through zero with an ε₂ under 2, or under 5 if that zero is sharp."], "structure": {"cell": {"a": 6.385}, "sites": [["Rh", "4a", 0, 0, 0], ["Pd", "4b", 0.5, 0.5, 0.5], ["Ag", "4c", 0.25, 0.25, 0.25], ["Sn", "4d", 0.75, 0.75, 0.75]], "relaxed_in": "r²SCAN", "starting_structure": "a calculated one from the Alexandria database"}, "values": {"unscreened_plasma_energy_of_free_electrons_eV": 6.02, "lowest_plasmon_eV": null, "interband_onset_eV": null, "reflectance_percent": {"450 nm": 44, "550 nm": 48, "633 nm": 53, "650 nm": 53}, "permittivity_at_633_nm": {"ε1": -3.5, "ε2": 14}, "interband_ε2": {"0.5 eV": 41, "0.75 eV": 18, "1 eV": 13, "1.25 eV": 13, "1.5 eV": 13, "2 eV": 13, "3 eV": 8.7, "5 eV": 5.8}, "plasmonic_quality_−ε1/ε2_at_633_nm": 0.25, "colour_CIELAB": {"L*": 75, "a*": 1, "b*": 5, "C*": 5}, "sunlight_absorbed_by_an_opaque_piece_percent": 40, "daylight_through_a_10_nm_film_percent": 35, "absorption_of_a_small_sphere_in_water_um2_per_um3": {"400 to 700 nm": 23, "700 to 1350 nm": 7.8}, "mean_interband_ε2_from_800_to_2500_nm": 17}, "ground_state": {"method": "r²SCAN", "program": "dft", "energy_above_hull_meV_per_atom": 45, "magnetic_order": "none"}, "notes_on_the_results": {"notes": ["The mean ε₁ first rises through zero at 3.12 eV, but with an ε₂ of 8.4 that is too damped to count as a plasmon. The mean ε has no plasmon up to 24 eV.", "Up to 8 eV, the mean ε₂ of the transitions between bands has a local peak of 7.6 at 6.2 eV. It is already over 1 at 0.3 eV, the lowest energy that is looked at, so no onset is given.", "Between 0.5 and 5 eV, a small sphere of it in water absorbs with its most prominent peak at 4.80 eV, where its cross-section for each volume is 61 μm² per μm³ and ε is 0.25 + 6.2i. The sphere's plasmon needs ε₁ near −3.5 and a small ε₂."]}, "run_times": {"this_property": ["r²SCAN single point with independent-particle optics (4 atoms, 1,024 k-points, 67 bands, k·p interpolation between the k-points): 34 s on 4 vCPUs (AMD EPYC)."]}}